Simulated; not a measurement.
{"formula": "Ag3AuSe2", "space_group": "I4_132", "property": "point defect", "of": {"defect": "Ag on Au's site"}, "method": {"name": "r²SCAN supercell at one k-point, searched from several starting structures in PBEsol, corrected for its size, and set against HSE06's band edges", "program": "VASP 6.6.1, with our DFT code for the band edges and the permittivity, and pydefect 0.10.1 for the correction"}, "notes": ["Charges from +2 to −2 were calculated, in a supercell of 48 atoms whose images lie 10.0 Å apart. There, at one mean-value k-point, away from Γ, VASP relaxed 15 defect structures with PBEsol, and then, with r²SCAN, the best at each charge that the defect held. A relaxation stops, often at its first step in the second functional, once it is predicted to gain under 4 meV more in the first or 8 meV in the second, and that gain is counted. One that runs out of steps may have up to 50 meV left. The size correction (after Kumagai and Oba) uses a static permittivity of 21, from our DFT code's perturbation theory with r²SCAN. That functional gives this crystal a direct gap of only 0.43 eV, so the permittivity is a rough one, from a coarse k-mesh that avoids the points of high symmetry.", "Where Ag has a partly filled d or f shell, its levels are less sure, since r²SCAN misplaces such a shell.", "An electron that might trap itself beside it wasn't sought. Only the nearest neighbours are listed, so longer bonds may be left out.", "The remaining notes are on the crystal's structure and ground state.", "r²SCAN puts Cu's and Ag's filled d levels too high, so such a compound's gap is typically 0.6 to 1.1 eV too narrow, and can close."], "caution": "The crystal's structure or ground state is in some doubt; see the notes after the results.", "structure": {"cell": {"a": 10.036}, "sites": [["Ag", "24f", 0.3708, 0, 0.25], ["Au", "8a", 0.125, 0.125, 0.125], ["Se", "16e", 0.2675, 0.2675, 0.2675]], "relaxed_in": "r²SCAN", "starting_structure": "a measured one from the Crystallography Open Database"}, "values": {"host_band_gap_eV": 0.89, "stable_charges": [0], "transition_levels": [], "formation_energy_with_fermi_level_at_valence_band_top_eV": {"0": 0.0}, "formation_energy_with_fermi_level_in_mid_gap_eV": 0.0, "growth_for_these_energies": {"favours_the_defect": "most", "chemical_potentials_from_elements_at_0_K_eV": {"Ag": -0.04, "Au": -0.13}, "in_equilibrium_with": ["solid Ag₂Se from the Materials Project"]}, "opposite_growth": {"chemical_potentials_from_elements_at_0_K_eV": {"Ag": -0.13, "Au": -0.04}, "in_equilibrium_with": ["solid AgAu₃ from the Materials Project", "solid AuSe from the Materials Project"], "adds_to_formation_energy_eV": 0.19}}, "ground_state": {"method": "r²SCAN", "program": "our DFT code", "energy_above_hull_meV_per_atom": 0, "magnetic_order": "none"}, "notes_on_the_results": {"notes": ["Aligned by the mean electrostatic potential, HSE06's valence-band top lies 0.37 eV below r²SCAN's, and its conduction-band bottom 0.12 eV above r²SCAN's, whose gap is 0.40 eV with the supercell's settings. These values leave out spin–orbit coupling, which widens the ground state's gap by 0.02 eV. Unless it is said below, a deep level stays put while those edges move, so its depth changes by that edge's shift.", "The defect is neutral at every Fermi level, with no level in the gap.", "At a charge of 0, it has 2 Se at 2.54 Å and 6 Ag at 3.01 Å, where Au had 2 Se at 2.48 Å and 6 Ag at 3.04 Å.", "The remaining notes are on the crystal's structure and ground state.", "The ground state's band edges weren't searched for again with spin–orbit coupling, so its gap with that may be too wide."], "on_the_method": {"known_error": "This sort of defect wasn't checked systematically, but donors' levels deeper than 0.1 eV were 0.4 eV from measured ones on average, and anion vacancies' 0.6 eV; formation energies were 0.5 eV off for Schottky and Frenkel pairs, nearly all in halides, and a like calculation of neutral oxygen vacancies was 0.8 eV off."}}, "run_times": {"this_property": ["Our DFT code, HSE06 single point, 2 runs (24 atoms, 3×3×3 k-mesh): 1.7 min each on 16 vCPUs (AMD EPYC).", "Our DFT code, r²SCAN single point with band energies (24 atoms, 32 k-points, bands at 4 k-points): 22 s on 4 vCPUs (AMD EPYC).", "Our DFT code, r²SCAN DFPT permittivity and Born charges with their ground state (24 atoms, 3×3×3 k-mesh): 12 min on 16 vCPUs (AMD EPYC).", "Our DFT code, r²SCAN DFPT Γ-point phonons with their ground state (24 atoms, 3×3×3 k-mesh): 35 min on 16 vCPUs (AMD EPYC).", "pydefect, finite-size charge corrections, 12 runs: 2 to 3 s each on 4 vCPUs (AMD EPYC), summing to 26 s.", "Its runs, timed or not, include those on the perfect crystal, and any on an element, but not those behind its hull of competing phases."]}}